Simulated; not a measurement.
{"formula": "MgTiWO6", "space_group": "P-31c", "property": "orbital make-up of the electronic states", "method": {"name": "r²SCAN, with Löwdin's projections of the states", "program": "our DFT code", "known_error": "In our tests on 61 crystals, our DFT code and VASP agreed within 0.05 eV on a centre and 1 point on a share nine times in ten, but another choice of orbitals often changes a share by 10 to 60% of itself, and typically moves a centre by 0.1 eV, or by 0.3 for an early metal's d and 0.7 for a metal's p."}, "notes": ["Our DFT code projects the states on free atoms' orbitals, made orthogonal by Löwdin's method, and our own script averages over energy, so counts and shares are approximate.", "A shell's centre is the mean energy of the middle 80% of its filled states, over all its element's atoms, and its marks are the means around their 10% and 90% points. Its count includes its share of the bonds, so a formally empty shell has one too.", "What a shell has below the lowest energy that is counted, as in the 2s bands of N, O and F, is left out, so its count can be short.", "Energies are from the valence-band top, and states are counted down to −12 eV. A shell may have gaps between its marks, so its centre is a mean and needn't be a level. Weight in a distant band can pull a mark far out, and the centre too.", "The shares of the highest filled and the lowest empty state are means over any states that are degenerate with them. Those within 0.3 eV can differ, since a flatter band nearby can outweigh that state.", "The rest of the states lies in shells that aren't named, such as most elements' outer s, or in no orbital, as between the atoms. Most metals' empty p shells aren't projected on, so their neighbours' counts and shares take in part of that weight.", "These states are calculated without spin–orbit coupling, which would split W 5d.", "The remaining notes are on the crystal's structure and ground state.", "In a wide-gap oxide of Ti, V, Nb, Ta, Mo or W, the gap in r²SCAN is typically 0 to 15% below the measured edge of absorption, by our tests."], "structure": {"cell": {"a": 5.034, "c": 9.008}, "sites": [["Mg", "2b", 0, 0, 0], ["Ti", "2c", "1/3", "2/3", 0.25], ["W", "2d", "2/3", "1/3", 0.25], ["O", "12i", 0.0059, 0.3557, 0.6345]], "relaxed_in": "r²SCAN", "starting_structure": "a calculated one from the Alexandria database"}, "values": {"filled_shells": {"Ti 3d": {"electrons_per_atom": 1.9, "centre_eV": -3.16, "lower_mark_eV": -4.9, "upper_mark_eV": -1.2}, "W 5d": {"electrons_per_atom": 3.0, "centre_eV": -4.32, "lower_mark_eV": -5.2, "upper_mark_eV": -2.2}, "O 2p": {"electrons_per_atom": 4.9, "centre_eV": -2.34, "lower_mark_eV": -4.7, "upper_mark_eV": -0.5}}, "shares_within_0.3_eV_of_the_valence_band_top_percent": {"O 2p": 96, "Ti 3d": 1, "W 5d": 1, "the rest": 1}, "shares_within_0.3_eV_of_the_conduction_band_bottom_percent": {"Ti 3d": 42, "W 5d": 33, "O 2p": 21, "the rest": 3}, "shares_of_the_highest_filled_state_percent": {"O 2p": 98, "the rest": 1}, "shares_of_the_lowest_empty_state_percent": {"Ti 3d": 41, "W 5d": 30, "O 2p": 22, "the rest": 7}}, "ground_state": {"method": "r²SCAN", "program": "our DFT code", "energy_above_hull_meV_per_atom": 83, "magnetic_order": "none"}, "run_times": {"this_property": ["Our DFT code, r²SCAN single point with density of states (18 atoms, 108 k-points, 1,014-point k-mesh for the density of states): 15 s on 16 vCPUs (AMD EPYC)."]}}